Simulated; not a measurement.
{"formula": "Sr5In2Bi6", "space_group": "Pbam", "property": "Bader charges", "method": {"name": "r²SCAN+rVV10, with Bader's analysis of the density", "program": "our DFT code", "known_error": "In our tests on over 100 crystals, our DFT code's and VASP's mean charges of an element differed by 0.01 e in the median, and by about 0.3 e at most, in perchlorates, where our DFT code's match a calculation with all the electrons."}, "notes": ["Sites are numbered by element in the order of the structure's list, and are given only where an element's atoms differ by 0.05 e or more.", "A Bader charge is not an oxidation state: in a salt it's usually smaller, and in an alloy it also counts how the atoms share the space.", "Our own script averages the atoms' charges, and gives any maximum of the density on a bond between two like atoms of a non-metal or metalloid to those atoms.", "Electrons between the atoms, as in an electride, count as an atom's unless the density has a maximum there.", "The values leave out spin–orbit coupling."], "values": {"mean_charges_e": {"Sr": 1.38, "In": 0.15, "Bi": -1.2}, "charges_of_unlike_sites_e": {"Bi1": -1.02, "Bi2": -1.49, "Bi3": -1.1}, "mean_basin_volumes_Å3": {"Sr": 21.4, "In": 29.2, "Bi": 49.1}}, "structure": {"cell": {"a": 7.837, "b": 24.669, "c": 4.758}, "sites": [["Sr", "2a", 0, 0, 0], ["Sr", "4g", 0.0355, 0.4112, 0], ["Sr", "4g", 0.2311, 0.2448, 0], ["In", "4h", 0.1807, 0.1208, 0.5], ["Bi", "4g", 0.0386, 0.8642, 0], ["Bi", "4h", 0.0077, 0.6882, 0.5], ["Bi", "4h", 0.1956, 0.5024, 0.5]], "relaxed_in": "r²SCAN+rVV10", "starting_structure": "a calculated one from the Materials Project"}, "ground_state": {"method": "r²SCAN+rVV10", "program": "our DFT code", "energy_above_hull_meV_per_atom": 0, "magnetic_order": "none"}, "run_times": {"this_property": ["Our DFT code, r²SCAN+rVV10 single point with Bader charges (26 atoms, 120 k-points): 51 s on 16 vCPUs (AMD EPYC)."]}}